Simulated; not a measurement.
{"material": "amorphous Ge₄₈In₁₁S₂₅Se₁₆", "family": "infrared chalcogenide glasses", "design": {"base": "Ge", "second": "Se", "second_percent": 16, "third": "In", "third_percent": 11, "fourth": "S", "fourth_percent": 25}, "nominal_atomic_percent": {"Ge": 48.0, "In": 11.0, "S": 25.0, "Se": 16.0}, "method": "One cell of this glass, which learned potentials quenched from the melt and DFT then relaxed. One cell's values scatter about the glass's. The melts were cooled under a load, which was chosen to bring six trial glasses near their measured densities. So fast a quench leaves more disorder than a real glass has, and the composition may really crystallise or unmix. VASP then calculated the cells in r²SCAN+rVV10 at one k-point, without spin. A cell counts as relaxed if no force is over 0.15 eV/Å. A learned potential proposes how the ions follow a strain or a field, and directions in which it slides are pinned. That can leave one cell's modulus a fifth too high. The moduli are Voigt's averages, an upper bound. Neighbours are counted within 0.4 Å of the sum of their covalent radii but not across four-membered rings, and their means are over the atoms. The mean bond length averages each kind of bond's median. The formation energy is from the elements' crystals and molecules, whose runs had their own cutoff and k-meshes, with no correction. The electrons' responses are plain r²SCAN's. The spectrum is of independent electrons on a finer mesh, with the empty bands raised by HSE06's shift. Tauc's line is fitted where α is 100,000 to 400,000 per cm. The index is at 1550 nm, from that spectrum alone. The index leaves out the defects' absorption, below the Tauc gap or under 0.25 eV in r²SCAN. A nearly gapless cell's index can be a fifth from the others'.", "check_against_measurements": {"summary": "Against measurements on chalcogenide films and glasses, this method's mean error, and its root-mean-square error in a change, were: density 3% low and 4% (32 cases, and 1 with no value); Young's modulus 14% low and 20% (32 cases); index 7% high and 11% (18 cases); dielectric constant κ 4% high and 24% (8 cases, and 2 with no value); Tauc gap 22% low and 29% (27 cases). Over amorphous materials of all sorts, they were 1% high and 2% for 50 bond lengths, and 1% high and 13% for 53 coordination numbers. Between like materials the Tauc gap did no better than predicting no change. There were too few cases to judge dielectric constant κ. No formation energy or thermal conductivity was compared.", "properties": {"density": {"bar": "met", "least_change_taken_as_resolved": "10%"}, "Young's modulus": {"bar": "missed, with an error in a change of 20%, against a bar of 13% and 44% for predicting no change", "least_change_taken_as_resolved": "22%"}, "refractive index": {"bar": "missed, with an error in a change of 11%, against a bar of 3.5% and 22% for predicting no change", "least_change_taken_as_resolved": "13%"}, "mean bond length": {"bar": "missed, with an error in a change of 2.7% among films, against a bar of 2% and 22% for predicting no change", "least_change_taken_as_resolved": "4%"}, "mean coordination number": {"bar": "missed, with an error in a change of 13% (15% among films), against a bar of 10% and 69% for predicting no change", "least_change_taken_as_resolved": "17%"}}, "failed": {"Tauc gap, between like materials": "an error in a change of 29%, against a bar of 9% and 24% for predicting no change"}}, "atoms_in_the_cell": {"Ge": 47, "In": 10, "S": 25, "Se": 16}, "density_g_per_cm3": 4.691, "youngs_modulus_gpa": 39.821, "mean_coordination": 3.245, "mean_bond_length_angstrom": 2.522, "formation_energy_ev_per_atom": -0.15, "bulk_modulus_gpa": 32.031, "shear_modulus_gpa": 15.401, "failures": [], "structure_from_the_learned_potential": {"cubic_cell_side_angstrom": 13.312, "positions_angstrom": {"Ge": [[3.278, 8.548, 9.437], [9.703, 4.145, 6.593], [10.151, 0.13, 2.306], [10.048, 7.855, 4.949], [5.08, 4.842, 6.45], [6.784, 10.013, 1.019], [6.847, 7.007, 8.711], [3.574, 4.579, 8.357], [6.379, 2.065, 12.923], [11.465, 0.014, 10.711], [8.851, 4.144, 4.16], [1.536, 9.649, 2.45], [11.147, 9.453, 8.106], [9.622, 3.001, 8.859], [12.403, 0.012, 3.316], [12.868, 11.239, 1.983], [3.514, 12.233, 2.91], [12.42, 3.273, 11.599], [4.202, 9.989, 5.293], [6.236, 1.222, 2.764], [6.835, 9.123, 7.427], [6.201, 11.608, 10.718], [12.71, 10.032, 6.288], [2.196, 7.594, 3.959], [10.939, 0.936, 8.483], [11.891, 10.935, 9.975], [7.561, 3.577, 10.311], [6.683, 6.057, 0.879], [11.474, 11.88, 5.071], [8.939, 10.54, 7.72], [5.032, 10.252, 8.851], [4.561, 6.462, 9.577], [11.646, 7.093, 9.029], [8.321, 4.754, 12.663], [2.161, 1.412, 12.169], [5.544, 6.501, 4.599], [12.571, 5.961, 5.641], [0.532, 1.931, 4.144], [0.672, 1.039, 0.81], [4.683, 3.232, 3.125], [8.59, 1.66, 3.453], [4.23, 6.866, 0.395], [9.931, 12.728, 6.794], [10.698, 10.043, 1.65], [0.888, 4.99, 1.612], [12.826, 2.201, 7.379], [1.608, 9.651, 7.785]], "In": [[3.986, 3.374, 11.947], [13.119, 7.237, 11.47], [2.57, 0.693, 8.715], [5.982, 0.34, 7.213], [11.647, 3.284, 1.268], [1.906, 11.134, 11.872], [0.874, 4.248, 8.536], [8.927, 9.245, 11.319], [10.553, 7.345, 1.398], [9.698, 0.614, 12.861]], "S": [[11.724, 3.256, 5.652], [3.108, 4.826, 0.837], [7.593, 1.337, 11.126], [10.248, 6.424, 6.911], [8.524, 11.302, 9.856], [11.36, 4.197, 9.728], [6.756, 5.001, 3.184], [11.574, 9.517, 11.739], [12.55, 8.359, 4.729], [0.849, 0.8, 6.17], [3.451, 13.007, 11.445], [10.401, 5.878, 3.512], [4.322, 7.54, 3.016], [5.048, 5.684, 11.622], [7.152, 5.214, 7.318], [0.334, 6.616, 7.761], [7.88, 7.886, 1.487], [10.468, 5.546, 12.987], [2.149, 11.099, 4.315], [8.252, 2.872, 0.777], [3.005, 8.09, 6.072], [0.795, 11.28, 9.529], [0.231, 1.336, 10.663], [6.151, 0.147, 0.764], [0.065, 12.203, 13.286]], "Se": [[2.569, 1.089, 2.533], [6.184, 9.387, 11.963], [5.575, 12.552, 4.059], [8.707, 6.861, 10.246], [0.086, 7.259, 0.951], [9.02, 10.957, 0.111], [3.465, 11.391, 7.347], [3.457, 10.661, 1.116], [5.1, 2.666, 5.517], [1.541, 5.284, 4.04], [4.786, 2.742, 9.314], [2.36, 8.585, 11.675], [9.576, 11.123, 3.567], [8.442, 1.071, 5.873], [1.105, 4.673, 11.179], [7.011, 8.348, 5.12]]}}, "structure_relaxed_by_dft": {"cubic_cell_side_angstrom": 13.287, "positions_angstrom": {"Ge": [[3.258, 8.646, 9.41], [9.64, 4.092, 6.378], [10.031, 13.184, 2.468], [10.042, 8.143, 5.207], [5.104, 4.885, 6.29], [6.607, 9.987, 1.142], [6.713, 7.034, 8.621], [3.377, 4.633, 8.044], [6.29, 2.038, 12.839], [11.361, 0.127, 10.871], [9.324, 3.888, 3.806], [1.695, 9.382, 2.16], [11.164, 9.408, 8.42], [9.632, 3.02, 8.754], [12.349, 13.13, 3.285], [12.96, 11.109, 1.927], [3.478, 12.199, 2.987], [12.426, 3.378, 11.692], [4.089, 9.882, 5.322], [6.257, 1.087, 2.769], [6.868, 9.146, 7.328], [6.195, 11.754, 10.554], [12.633, 10.026, 6.545], [2.233, 7.493, 4.027], [10.967, 0.935, 8.524], [11.831, 11.022, 10.19], [7.581, 3.532, 10.242], [6.736, 5.904, 0.778], [11.454, 11.823, 5.153], [8.976, 10.47, 7.831], [5.03, 10.34, 8.708], [4.378, 6.471, 9.364], [11.583, 7.004, 9.308], [8.418, 4.643, 12.551], [2.223, 1.389, 12.163], [5.761, 6.457, 4.447], [12.531, 6.113, 5.803], [0.441, 1.851, 3.92], [0.711, 1.171, 0.837], [4.861, 3.248, 3.026], [8.543, 1.452, 3.648], [4.274, 6.717, 0.385], [9.952, 12.614, 6.919], [10.969, 10.038, 0.917], [0.949, 4.821, 1.698], [12.772, 2.117, 7.203], [1.499, 9.832, 7.994]], "In": [[3.711, 3.522, 11.64], [13.223, 7.3, 11.53], [2.285, 0.852, 8.663], [5.766, 0.401, 7.272], [11.375, 3.441, 1.477], [2.06, 11.164, 12.006], [0.662, 4.223, 8.428], [8.4, 9.042, 11.574], [10.608, 7.48, 1.395], [9.516, 0.58, 13.054]], "S": [[11.608, 3.077, 5.473], [3.13, 4.676, 0.756], [7.637, 1.293, 11.089], [10.272, 6.34, 6.864], [8.505, 11.142, 9.971], [11.393, 4.188, 9.687], [6.976, 4.954, 3.066], [11.598, 9.528, 11.979], [12.7, 8.408, 4.976], [0.902, 0.821, 5.998], [3.494, 13.055, 11.242], [10.241, 6.496, 3.611], [4.463, 7.528, 2.986], [4.99, 5.713, 11.398], [7.113, 5.209, 7.34], [0.269, 6.726, 7.96], [7.9, 7.852, 0.89], [10.5, 5.52, 13.058], [2.104, 10.9, 4.22], [8.287, 2.808, 0.751], [3.003, 7.985, 6.211], [0.764, 11.38, 9.686], [0.162, 1.364, 10.799], [6.219, 0.075, 0.723], [0.177, 12.308, 0.013]], "Se": [[2.593, 1.1, 2.629], [5.825, 9.652, 11.997], [5.548, 12.451, 4.137], [8.515, 6.83, 10.204], [0.182, 7.119, 1.002], [8.858, 10.98, 0.116], [3.345, 11.434, 7.307], [3.65, 10.87, 1.057], [5.308, 2.684, 5.414], [1.75, 5.124, 4.04], [4.537, 2.791, 9.09], [2.442, 8.589, 11.7], [9.669, 10.998, 3.63], [8.321, 0.834, 6.043], [1.208, 4.715, 11.028], [7.183, 8.368, 5.025]]}}, "run_times": ["melt and quench on a learned NEP in LAMMPS, and an anneal on PET-MAD-S 1.6, 6 runs (98 to 102 atoms): 1,354 to 1,405 s each on 4 vCPUs (AMD EPYC).", "r²SCAN+rVV10 relaxation in VASP, 6 runs (98 to 102 atoms): 473 to 1,330 s each on 16 vCPUs (AMD EPYC).", "r²SCAN response to a field in VASP, 2 runs (98 to 102 atoms): 2,316 to 3,000 s each on 16 vCPUs (AMD EPYC, Intel Xeon).", "r²SCAN+rVV10 force constants in VASP, 2 runs (98 to 102 atoms): 588 to 923 s each on 16 vCPUs (AMD EPYC, Intel Xeon).", "r²SCAN+rVV10 elastic constants in VASP, 6 runs (98 to 102 atoms): 571 to 1,253 s each on 16 vCPUs (AMD EPYC).", "HSE06 levels in VASP, 4 runs (98 to 102 atoms): 88 to 128 s each on 16 vCPUs (Intel Xeon).", "r²SCAN optical spectrum in VASP, 4 runs (98 to 102 atoms): 321 to 710 s each on 16 vCPUs (AMD EPYC, Intel Xeon).", "r²SCAN response to a field in VASP, with no result, 2 runs: 52 to 62 s each on 16 vCPUs (Intel Xeon)."]}